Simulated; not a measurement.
{"property": "capture of carriers at a defect's level", "host": "α-Al₂O₃", "formula": "Al2O3", "space_group": "R-3c", "defect": "Cl on a site of O next to Zn on a site of Al", "symbol": "Cl_O–Zn_Al", "level": "(+1/0)", "series": ["Capture at the levels of Cl_O–Zn_Al in α-Al₂O₃", "Capture at the (+1/0) level of Cl_O in α-Al₂O₃, alone and with a neighbouring defect", "Capture at the (+1/0) level of Zn_Al in α-Al₂O₃, alone and with a neighbouring defect"], "method": "Every value is calculated by DFT, and not measured, in our plane-wave PAW DFT code. Each is under its method's name: the screened hybrid HSE06; DD-r²SCAN, which is r²SCAN with a share of 1/ε∞ = 0.322 of unscreened exact exchange; the middle-range hybrid HISS; or plain r²SCAN, whose gap is too narrow. The cell has 190 sites, on r²SCAN's lattice, with one mean-value k-point and smooth cutoffs centred on 510 eV (HSE06 and HISS) and 540 eV (DD-r²SCAN and r²SCAN). Each charge's start came from a search of many sites, shapes and spins in r²SCAN and HSE06, on an earlier build. HSE06 relaxed those starts. To find two states that a downhill path joins, one charge's structure is then given the other charge and relaxed. Each method relaxed both states at those spins, and followed each along the line through the minima, with closed shells kept unpolarised. Lower electronic states were searched for at both minima's structures, and not at the other points. The points take a looser SCF tolerance than the default, which moved a test's energy by under 0.2 meV. Where the carrier leaves its orbital on the defect, the difference of the two curves is extended as a straight line. Levels have Kumagai and Oba's correction (Phys. Rev. B 89, 195205), and count from that method's own band edges. The ions beyond the cell are added, as a second vibration that a point charge displaces, to the relaxation energies, Huang–Rhys factors, light, barriers and cross-sections. Cross-sections follow Alkauskas, Yan and Van de Walle (Phys. Rev. B 90, 075202), on each method's anharmonic curves. All take HSE06's electron–phonon coupling with the bands within 26 meV of the edge, uncorrected for the cell's charge, and a point charge's Sommerfeld factor at HSE06's harmonic mean mass. That analysis is by our own code. There is no spin–orbit coupling, dispersion term, vibrational entropy or narrowing of the gap by vibrations.", "lab_check": {"result": "This kind missed most of the marks that were set before it was compared with measurements. Only its levels passed. The figures are HSE06's, mostly for Si, Ge and GaN, and no gate oxide or silicon nitride was checked.", "levels": "Passed in HSE06 and DD-r²SCAN, and missed in the other two. 55 of 57 were found, and missed by 0.13 eV on average (10% of the gap), and by up to 0.67. DD-r²SCAN's missed by 0.13, HISS's by 0.18 and r²SCAN's by 0.28. Differences within a host missed by 0.14 eV, which is 90% of their mean size, though those over 0.2 eV had the right sign in 93% of pairs. The only three in oxides (Ga₂O₃ and ZnO) were all about 0.4 eV too shallow (34 to 71% of their depth). HSE06's gaps of GaN and AlN are 8% too narrow, and the other hybrids' 5 to 16% too wide. Oxides' gaps may be further off.", "relaxation_energies": "Missed. 20 were too large by 0.17 eV on average (53% of the measured mean), as an offset and not a factor, and the other hybrids' were larger still. In GaN about 0.07 eV of that comes from how the measured ones are defined. Changes within a host were good to 28%, and those over 0.1 eV had the right sign in 96% of pairs. Ten phonon energies were 37% too low, largely as they leave out the ions beyond the cell.", "light": "Missed. All 16 energies were too low, by 0.45 eV on average (17%; DD-r²SCAN's missed by 12% and HISS's by 11%) and by up to 1.3 in ZnO, though changes over 0.2 eV within a host all had the right sign. Ten widths in GaN were within 11% on average, but their order was unreliable.", "cross_sections": "Missed badly. 30 of 44 got a value. The 16 that release under three times their relaxation energy were off by a median factor of 10, and by up to 10⁵. The other 14 were off by a median factor of about 6,000, and by up to 10¹⁰ or more, nearly all too low, as were all 7 at attractive centres.", "barriers": "Missed. The cross-sections' own had a value for only 11, which missed by 0.02 eV on average, or as much as their size. Of the 16 classical barriers on the curves, 8 were under 0.1 eV, and the rest were 0.12 to 2.3 eV. So a high barrier or a small cross-section here doesn't show that the real capture is slow."}, "known_error": "A random sample, of 69 levels of 25 defects, was repeated in HSE06 in a cell about twice as large, at one k-point. In gaps over 2 eV the levels moved by 0.3% of the gap on average, the relaxation energies by 1.5% of their mean and the barriers by 5% of theirs. In narrower gaps those were 1.3%, 7% and 27%, the last mostly in a few cases. Cross-sections typically moved under twofold, but at worst by over 10⁵ (in Ge). By the later, fuller set of those repeats, about one in nine distances between the minima, and one in seven Huang–Rhys factors, moved by 10% or more. Searching 26 crossings in all coordinates changed their barriers by about 20% of their mean, and lowered 5 by over 0.1 eV. In a small cell, VASP's HSE06 repeated 172 sums of the two relaxation energies to 0.3% of their mean in the wider gaps, and to 0.5% in the narrower. In one more it ended in another electronic state, and was 55% higher. A barrier that rests on an extended curve is rough. Searching 61 defects again, with three times the random moves, found a lower state at 7 of their 183 stable charges (4%).", "definitions": "Q is the mass-weighted distance along the straight line from the higher charge's minimum (x = 0) to the lower's (x = 1). A charge's relaxation energy is its energy at the other's structure above its own minimum. Its phonon energy is from the cell's curvature along Q about that minimum, and its Huang–Rhys factor counts the phonons in its relaxation. A barrier on the curves is the least classical energy at which the two states meet, with the carrier at its band's edge. Tunnelling or a crossing off the line can make a real activation energy far lower, and a repulsive centre's field adds to it. Marcus's is (released − λ)²/4λ, for the mean relaxation energy λ, where the two are within twofold. A capture is inverted if it releases more than the final charge's relaxation energy. Light's energies are vertical ones, between the level and that band's edge. They're given where they lie in the gap and both charges keep the carrier on the defect, and don't show that it glows. A width is at half height, for a Gaussian. It takes one vibration along the line for all those in the cell, and so is narrower than they would give wherever soft and stiff ones both take part. A cross-section is for direct capture by many phonons alone, into one final structure, and is the coefficient over √(3kT/m), with the density-of-states mass. It leaves out capture through excited or hydrogen-like states, other vibrations, Auger capture and light, so a real one can be far larger. The carrier is taken to be in its band, though many oxides trap holes by themselves. A host's atom between the sites, with an empty site beside it, has sometimes just swung aside by about 1 Å, with its bonds whole. A small v is a vacancy.", "notes_with_values_in_HSE06_unless_they_name_another_method": ["Some of these results are doubtful; see the notes after them."], "band_gap_eV": {"HSE06": 8.11, "DD-r²SCAN": 10.15, "HISS": 9.45, "r²SCAN": 7.15}, "level_above_valence_band_eV": {"HSE06": 0.8, "DD-r²SCAN": 1.85, "HISS": 1.31, "r²SCAN": 0.18}, "distance_between_the_minima_u½Å": {"HSE06": 2.67, "DD-r²SCAN": 3.15, "HISS": 2.98, "r²SCAN": 1.51}, "longest_move_of_an_atom_Å": {"HSE06": 0.25, "DD-r²SCAN": 0.31, "HISS": 0.29, "r²SCAN": 0.12}, "part_of_each_relaxation_energy_from_ions_beyond_the_cell_eV": 0.39, "states": [{"charge": 1, "net_spin_μB": 1, "structure_in_HSE06": "One Zn lies 0.65 Å from a 6-fold site of Al, with 3 O at 1.84 to 1.90 Å and 1 Cl at 2.41 Å. One Cl lies on a 4-fold site of O, with 3 Al at 2.14 to 2.25 Å, 1 Zn at 2.41 Å and 6 O at 2.63 to 2.75 Å. Those two atoms are 2.41 Å apart.", "relaxation_is_a_rough_one_from_an_extended_curve_in": "r²SCAN", "relaxation_energy_eV": {"HSE06": 1.04, "DD-r²SCAN": 1.53, "HISS": 1.49, "r²SCAN": 0.59}, "phonon_energy_meV": {"HSE06": 33, "DD-r²SCAN": 32, "HISS": 33, "r²SCAN": 35}, "Huang_Rhys_factor": {"HSE06": 23.0, "DD-r²SCAN": 39.0, "HISS": 36.0, "r²SCAN": 9.1}}, {"charge": 0, "net_spin_μB": 0, "structure_in_HSE06": "One Zn lies 0.41 Å from a 6-fold site of Al, with 5 O at 1.86 to 2.41 Å and 1 Cl at 2.35 Å. One Cl lies on a 4-fold site of O, with 3 Al at 2.13 to 2.23 Å, 1 Zn at 2.35 Å and 6 O at 2.69 to 2.75 Å. Those two atoms are 2.35 Å apart.", "relaxation_energy_eV": {"HSE06": 1.58, "DD-r²SCAN": 1.76, "HISS": 1.75, "r²SCAN": 1.13}, "phonon_energy_meV": {"HSE06": 39, "DD-r²SCAN": 36, "HISS": 38, "r²SCAN": 53}, "Huang_Rhys_factor": {"HSE06": 34.0, "DD-r²SCAN": 42.0, "HISS": 40.0, "r²SCAN": 18.0}}], "electron_capture": {"reaction": "Cl_O–Zn_Al(+1) + e⁻ → Cl_O–Zn_Al(0)", "centre": "attractive", "energy_released_eV": {"HSE06": 7.31, "DD-r²SCAN": 8.29, "HISS": 8.13, "r²SCAN": 6.97}, "barrier_on_the_curves_eV": {"HSE06": "over 2.5", "DD-r²SCAN": "over 2.5", "HISS": "over 2.5", "r²SCAN": "over 2.5"}, "Marcus's_barrier_eV": {"HSE06": "over 2.5", "DD-r²SCAN": "over 2.5", "HISS": "over 2.5", "r²SCAN": "over 2.5"}, "emitted_light_eV": {"HSE06": 5.73, "DD-r²SCAN": 6.53, "HISS": 6.38, "r²SCAN": 5.84}, "its_width_at_0_K_eV": {"HSE06": 0.71, "DD-r²SCAN": 0.7, "HISS": 0.71, "r²SCAN": 0.74}, "absorbed_light_that_frees_the_carrier_eV": {"DD-r²SCAN": 9.82}, "doubts_on_the_cross_section": "In HSE06 the capture releases over three times its relaxation energy, where one vibration gives far too little, and other routes usually take over. An attractive centre often captures much faster through its hydrogen-like states.", "direct_multiphonon_cross_section_at_300_K_cm²": {"HSE06": "under 1e-24", "DD-r²SCAN": "under 1e-24", "HISS": "under 1e-24", "r²SCAN": "under 1e-24"}, "in_HSE06": {"coupling_eV_per_u½Å": 0.019, "coupling_taken_at": "Cl_O–Zn_Al(+1)", "Sommerfeld_factor_at_300_K": 10.0}}, "hole_capture": {"reaction": "Cl_O–Zn_Al(0) + h⁺ → Cl_O–Zn_Al(+1)", "centre": "neutral", "energy_released_eV": {"HSE06": 0.8, "DD-r²SCAN": 1.85, "HISS": 1.31, "r²SCAN": 0.18}, "barrier_rests_on_an_extended_curve_in": "HSE06, DD-r²SCAN and r²SCAN", "barrier_on_the_curves_eV": {"HSE06": 0.04, "DD-r²SCAN": 0.03, "HISS": 0.01, "r²SCAN": 0.08}, "Marcus's_barrier_eV": {"HSE06": 0.05, "DD-r²SCAN": 0.01, "HISS": 0.01, "r²SCAN": 0.14}, "emitted_light_eV": {"DD-r²SCAN": 0.33}, "absorbed_light_that_frees_the_carrier_eV": {"HSE06": 2.38, "DD-r²SCAN": 3.62, "HISS": 3.07, "r²SCAN": 1.31}, "direct_multiphonon_cross_section_at_300_K_cm²": {"HSE06": 7.8e-16, "DD-r²SCAN": 1.7e-15, "HISS": 2.3e-15, "r²SCAN": 1.1e-16}, "its_range_among_the_hybrids_in_decades": 0.5, "in_HSE06": {"coupling_eV_per_u½Å": 0.011, "coupling_taken_at": "Cl_O–Zn_Al(+1)", "Sommerfeld_factor_at_300_K": 1.0, "coefficient_at_300_K_cm³_per_s": 6.2e-09, "cross_section_cm²": {"150 K": 1.1e-15, "450 K": 6.6e-16}, "its_activation_energy_near_300_K_eV": -0.01}}, "agreement_between_methods": {"the_level_lies": {"in the gap's lower half": "HSE06, DD-r²SCAN, HISS and r²SCAN"}, "the_lower_barrier_on_the_curves_is": {"the hole's": "HSE06, DD-r²SCAN, HISS and r²SCAN"}, "the_electron's_capture_is": {"inverted": "HSE06, DD-r²SCAN, HISS and r²SCAN"}, "the_hole's_capture_is": {"not inverted": "HSE06, HISS and r²SCAN", "inverted": "DD-r²SCAN"}, "range_of_λ_among_the_hybrids_as_percent_of_its_mean": 22}, "atoms_in_HSE06": {"orbital_that_takes_the_carrier": "By Löwdin's projections at x = 0.5 and one k-point, which can make like atoms differ, it has 61% on O5 (mostly p) and 16% on O7 (mostly p), and 4% on the half of the atoms that is furthest from the defect.", "bonds_and_near_distances_that_change_most_Å_from_+1_to_0": ["O5–O7 2.39 → 2.64", "O4–Zn1 2.533 → 2.309", "Al4–O5 1.959 → 1.830", "Al3–O5 2.030 → 1.905", "Al4–O6 1.918 → 2.037", "Al6–O7 2.051 → 1.955", "Al5–O9 1.860 → 1.953"], "columns": "atom | place at x = 0, in Å from the defect's middle | move to x = 1, in Å | moments at x = 0 and 1, in μB | Bader charges likewise", "nearest_atoms": ["Zn1 | 0.75 -0.06 0.95 | 0.06 0.01 -0.24 | 0.01 0.00 | 1.34 1.36", "Cl1 | -0.75 0.06 -0.95 | -0.09 -0.03 -0.04 | 0.01 0.00 | -0.87 -0.88", "O1 | 2.58 -0.08 1.14 | 0.02 -0.03 0.04 | 0.01 0.00 | -1.60 -1.62", "O2 | -0.33 -1.56 1.23 | 0.01 0.03 0.00 | 0.00 0.00 | -1.61 -1.63", "O3 | -0.05 1.65 1.18 | 0.00 -0.03 0.00 | 0.01 0.00 | -1.61 -1.63", "Al1 | -1.78 1.60 -2.01 | -0.01 0.01 -0.01 | 0.00 0.00 | 2.57 2.57", "Al2 | -1.80 -1.60 -0.02 | -0.01 -0.01 0.02 | 0.00 0.00 | 2.58 2.57", "Al3 | 0.88 -0.01 -2.49 | 0.02 0.05 0.10 | 0.01 0.00 | 2.58 2.58", "O4 | 1.54 -1.23 -1.15 | -0.01 -0.05 0.04 | 0.02 0.00 | -1.67 -1.68", "O5 | 1.54 1.46 -1.26 | -0.03 -0.12 0.12 | 0.69 0.00 | -1.09 -1.69", "Al4 | 0.70 2.83 -0.14 | 0.04 -0.11 -0.07 | 0.01 0.00 | 2.59 2.59", "Al5 | 3.28 1.40 -1.92 | -0.12 0.01 0.05 | 0.01 0.00 | 2.59 2.59", "O6 | 0.00 4.08 1.14 | 0.01 -0.01 0.00 | 0.00 0.00 | -1.72 -1.72", "O7 | 2.38 2.64 -3.16 | 0.04 0.03 -0.07 | 0.17 0.00 | -1.59 -1.73", "O8 | 2.20 -2.74 -3.23 | 0.01 0.00 0.01 | 0.00 0.00 | -1.72 -1.73", "Al6 | 3.14 1.36 -4.57 | 0.00 0.03 0.04 | 0.00 0.00 | 2.59 2.59", "O9 | 4.62 1.39 -3.21 | -0.02 0.01 0.02 | 0.00 0.00 | -1.73 -1.72"]}, "curves_in_HSE06": {"columns": "x | Q in u½Å | the cell's energy in eV above its own minimum, of Cl_O–Zn_Al(+1) | of Cl_O–Zn_Al(0). Brackets mark a point that the curve leaves out, as one charge's electrons are changing their state there or before it, and a dash one that wasn't obtained.", "points": ["-1.59 | -4.26 | 2.612 | 7.697", "-1.18 | -3.16 | 1.408 | 5.458", "-0.78 | -2.10 | 0.607 | 3.673", "-0.39 | -1.05 | 0.150 | 2.270", "0.00 | 0.00 | 0.000 | 1.189", "0.25 | 0.67 | 0.057 | 0.678", "0.50 | 1.34 | 0.219 | 0.307", "0.75 | 2.00 | 0.455 | 0.078", "1.00 | 2.67 | (0.641) | 0.000", "1.34 | 3.57 | (0.836) | 0.149", "1.67 | 4.46 | (1.323) | 0.616", "2.00 | 5.33 | (2.139) | 1.421", "2.32 | 6.19 | (3.351) | 2.630"]}, "host_crystal": {"primitive_cell_Å": ["-4.7596 0.0000 0.0000", "2.3798 -4.1219 0.0000", "-2.3798 1.3740 4.3321"], "supercell_matrix": [[-2, -3, -1], [0, 2, -1], [3, 0, -1]], "nearest_image_Å": 12.7, "means_over_directions_in_r²SCAN": {"optical_permittivity": 3.1, "static_permittivity": 10.1, "mean_longitudinal_optical_phonon_meV": 108}, "masses_of_one_band_and_valley_in_HSE06": {"electron": {"density_of_states": 0.38, "harmonic_mean": 0.38}, "hole": {"density_of_states": 2.1, "harmonic_mean": 0.9}}}, "notes_on_the_results": {"notes_with_values_in_HSE06_unless_they_name_another_method": ["In HSE06 the carrier changes its orbital on the defect between the minima. The curves keep to one orbital, so barriers beyond that change are less sure."]}, "run_times": ["HSE06 relaxation and search for lower electronic states in our DFT code, 3 runs (190 atoms): 20 to 26 s each on one H100.", "HSE06 in our DFT code: both charges' relaxations, the points of both curves, and the searches for lower electronic states (190 atoms): 182 s on one H100.", "HSE06 relaxation of the perfect supercell, and band edges in the primitive cell, in our DFT code (190 atoms): 22 s on one H200.", "HSE06 electron–phonon couplings with the band edges in our DFT code (190 atoms): 111 s on one H100.", "DD-r²SCAN in our DFT code: both charges' relaxations, the points of both curves, and the searches for lower electronic states (190 atoms): 267 s on one H100.", "DD-r²SCAN relaxation of the perfect supercell, and band edges in the primitive cell, in our DFT code (190 atoms): 14 s on one H200.", "HISS in our DFT code: both charges' relaxations, the points of both curves, and the searches for lower electronic states (190 atoms): 218 s on one H100.", "HISS relaxation of the perfect supercell, and band edges in the primitive cell, in our DFT code (190 atoms): 28 s on one H200.", "r²SCAN in our DFT code: both charges' relaxations, the points of both curves, and the searches for lower electronic states (190 atoms): 596 s on 32 vCPUs (Intel Xeon 6975P-C).", "r²SCAN relaxation of the perfect supercell, and band edges in the primitive cell, in our DFT code (190 atoms): 12 s on 32 vCPUs (AMD EPYC)."]}